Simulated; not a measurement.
{"formula": "Cs5TlCl6", "space_group": "C2/m", "property": "electric field gradients and quadrupole couplings", "method": {"name": "r²SCAN+rVV10", "program": "dft", "known_error": "In our tests on 74 crystals, 83 quadrupole couplings of various elements lay typically 10% from the measured ones, and within 25% four times in five, though small ones can be far off."}, "notes": ["The gradients are for atoms at rest. Vzz is the tensor's principal value of largest size. A coupling is the size of eQVzz/h, for the isotope's tabulated quadrupole moment Q (Stone, IAEA, INDC(NDS)-0833, 2021). A site's number counts its element's sites in the structure's order.", "Spin–orbit coupling is left out, which can move the gradients at and beside Tl. In our tests it moved some heavy elements' by next to nothing, and Bi's in Bi₂Se₃ by over half.", "We haven't compared a gradient at Tl with measurement, so the known error doesn't cover it.", "The remaining notes are on the crystal's structure and ground state.", "Without spin–orbit coupling, the gap in r²SCAN+rVV10 of a halide of Tl or Pb is typically about 10% too narrow.", "With spin–orbit coupling a gap in r²SCAN+rVV10 is usually too narrow, so it needn't be nearer the real one than the gap without."], "structure": {"cell": {"a": 8.364, "b": 14.477, "c": 8.352, "beta": 109.53}, "sites": [["Cs", "2a", 0, 0, 0], ["Cs", "4g", 0, 0.3303, 0], ["Cs", "4h", 0, 0.1657, 0.5], ["Tl", "2d", 0, 0.5, 0.5], ["Cl", "4i", 0.2633, 0, 0.7444], ["Cl", "8j", 0.2394, 0.3406, 0.7409]], "relaxed_in": "r²SCAN+rVV10", "starting_structure": "a calculated one from the Alexandria database"}, "values": {"sites": {"Cs1": {"Vzz_1e21_V_per_m2": -4.44, "asymmetry": 0.51, "isotope": "133Cs", "quadrupole_coupling_size_MHz": 0.368, "highest_NQR_line_MHz": 0.077}, "Cs2": {"Vzz_1e21_V_per_m2": -2.4, "asymmetry": 0.59, "isotope": "133Cs", "quadrupole_coupling_size_MHz": 0.199, "highest_NQR_line_MHz": 0.041}, "Cs3": {"Vzz_1e21_V_per_m2": 2.46, "asymmetry": 0.12, "isotope": "133Cs", "quadrupole_coupling_size_MHz": 0.204, "highest_NQR_line_MHz": 0.044}, "Tl": {"Vzz_1e21_V_per_m2": 0.42, "asymmetry": 0.66}, "Cl1": {"Vzz_1e21_V_per_m2": 1.8, "asymmetry": 0.17, "Vzz_axis": "along its bonds to Cs and Tl", "isotope": "35Cl", "quadrupole_coupling_size_MHz": 3.55, "highest_NQR_line_MHz": 1.78}, "Cl2": {"Vzz_1e21_V_per_m2": 1.79, "asymmetry": 0.1, "Vzz_axis": "along its bonds to Cs and Tl", "isotope": "35Cl", "quadrupole_coupling_size_MHz": 3.53, "highest_NQR_line_MHz": 1.77}}}, "ground_state": {"method": "r²SCAN+rVV10", "program": "dft", "energy_above_hull_meV_per_atom": 44, "magnetic_order": "none"}, "notes_on_the_results": {"notes": ["By Löwdin's projections, Cl1's p orbital along the axis of Vzz holds 1.82 electrons, and the two across it 1.83 each on average; Cl2's p orbital along the axis of Vzz holds 1.81 electrons, and the two across it 1.83 each on average. These counts move charge from anions to cations, so they compare only between sites with like neighbours, and to about 0.03 electron. In our tests an imbalance of under 0.2 electron followed the gradient poorly."]}, "run_times": {"this_property": ["r²SCAN+rVV10 single point with electric field gradients (12 atoms, 100 k-points): 13 s on 16 vCPUs (Intel Xeon).", "r²SCAN+rVV10 single point (12 atoms, 100 k-points): 11 s on 16 vCPUs (AMD EPYC).", "Together these used 6.4 vCPU-minutes."]}}